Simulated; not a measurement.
{"formula": "In2Sn2S5", "space_group": "C2/m", "property": "lattice thermal conductivity", "of": {"temperature_K": 300}, "method": {"name": "the phonons' Boltzmann equation with three-phonon, four-phonon and isotope scattering, and wave-like tunnelling between branches, on forces from r²SCAN+rVV10", "program": "The DFT code, phono3py 4.13 and FourPhonon 1.3, with our own scripts for the force constants", "known_error": "In our tests near 300 K, some in PBEsol, crystals that were too anharmonic for this method or had imaginary modes came out at 0.3 to 4 times the measured value."}, "notes": ["The crystal is taken as perfectly ordered, and any mixing of its elements on one kind of site, as in a solid solution, would usually lower the conductivity, and greatly if their masses differ widely.", "Wavevectors q are in the reciprocal axes of the conventional cell.", "The values leave out spin–orbit coupling."], "caution": "Some of these results are doubtful; see the notes after them.", "structure": {"cell": {"a": 17.061, "b": 4.065, "c": 6.538, "beta": 96.12}, "sites": [["In", "4i", 0.1412, 0, 0.8843], ["Sn", "4i", 0.441, 0, 0.672], ["S", "2a", 0, 0, 0], ["S", "4i", 0.1431, 0, 0.516], ["S", "4i", 0.3213, 0, 0.9053]], "relaxed_in": "r²SCAN+rVV10", "starting_structure": "a calculated one from the Alexandria database"}, "values": {"conductivity_W_per_m_K": null}, "ground_state": {"method": "r²SCAN+rVV10", "program": "dft", "energy_above_hull_meV_per_atom": 85, "magnetic_order": "none"}, "notes_on_the_results": {"notes": ["The conductivity isn't settled, since at 300 K the calculated widths of its phonons are on average 16.9% of their frequencies, counting none as over 100%, and we trust this perturbation theory only up to 8%. Without four-phonon scattering, whose calculated rates are unsure once they are so high, the mean width would be 8.4%. The fitted force constants give no imaginary phonon.", "Much of the heat would pass by tunnelling between modes, which this method overestimates in a crystal of weakly bound layers, chains or molecules. The solution itself came to 0.54 W/(m K), as a mean over directions. That and the figures below may be far off, and count as no values. In our tests, crystals that were too anharmonic mostly came out at 0.4 to 0.9 times their measured conductivities, but CuI at 4 times. The force constants were fitted to the forces in 158 randomly displaced supercells, without the long-range forces of Born charges, for which the crystal's gap in r²SCAN+rVV10 is too narrow.", "By direction, the solution came to 0.40 W/(m K) along a, 0.70 along b and 0.55 along c, and its principal values are 0.37, 0.57 and 0.70. The lowest lies 18° from the normal to b and c. The lowest isn't settled, since much of it is tunnelling between modes, which this method overestimates across weakly bound layers or chains.", "The heat capacity is 1.55 MJ/(m³ K). In displacements as large as classical thermal motion's, the cubic forces are 21% of the harmonic ones. The strongest bonds set that figure, which says little of a loosely held atom. Over all the modes, most of which carry little heat, the phonons' widths are on average 16.9% of their frequencies, and would be 8.4% without four-phonon scattering. Four-phonon collisions make 37% of the scattering of those that carry the heat.", "Half of the heat is carried by phonons below 42 cm⁻¹, and nine tenths below 244, in a spectrum that reaches 358 and whose widest gap runs from 145 to 166. Half is carried by free paths of over 1.5 nm, in modes that hold 2.4% of the heat capacity. Half is carried by phonons that are faster than 1.6 km/s, and half by those that live longer than 1.1 ps. These medians follow whichever modes still carry the heat, so more scattering can raise them.", "By frequency, in steps of 50 cm⁻¹ from zero, the shares of the heat are 54, 23, 6, 3, 5 and 5%, with 5% above 300. By branch, counted from the lowest at each wavevector, the first 6 carry 14, 23, 16, 4, 3 and 1%, and the other 21 together 39%.", "These are the 8 modes with the largest shares of the heat on this mesh of 1,122 wavevectors, each with its number of equivalent wavevectors, its frequency, speed and lifetime, and their joint share: branch 3 at q = (0, 1/17, 0), ×2, 19 cm⁻¹, 3.8 km/s, 13 ps, 3.3%; branch 2 at q = (0, 1/17, 1/11), ×4, 14 cm⁻¹, 2.1 km/s, 19 ps, 2.6%; branch 2 at q = (0, 1/17, 0), ×2, 10 cm⁻¹, 2.1 km/s, 25 ps, 2.0%; branch 1 at q = (0, 1/17, 0), ×2, 9 cm⁻¹, 1.9 km/s, 29 ps, 2.0%; branch 2 at q = (0, 0, 1/11), ×2, 10 cm⁻¹, 1.9 km/s, 31 ps, 1.9%; branch 3 at q = (0, 0, 1/11), ×2, 20 cm⁻¹, 4.3 km/s, 4.9 ps, 1.6%; branch 3 at q = (1/3, 0, −1/11), ×2, 26 cm⁻¹, 3.6 km/s, 5.5 ps, 1.6%; branch 3 at q = (1/3, 1/17, 0), ×4, 27 cm⁻¹, 3.2 km/s, 3.7 ps, 1.5%. The modes nearest Γ also stand for the longer waves that the mesh misses, so their shares, and those of the lowest frequencies, depend on the mesh. The four-phonon rates are sampled at random, so the lifetime and share of a mode that is scattered mostly that way can be far off.", "It would be 43% higher without four-phonon scattering, the same with one isotope of each element, and the same by relaxation times, which treat every collision as resisting the flow. Tunnelling between modes gives 47% of it, or 0.26 W/(m K), which is left out of the shares of the heat above. Our own correction for the longest sound waves, which phono3py's mesh samples poorly, gives 6% of the conductivity. In grains of 100 nm, whose walls scatter every phonon, it is 0.52 W/(m K), or 96% as much. That includes 0.26 W/(m K) of tunnelling, which was calculated again with the walls' scattering added to the modes' widths. Of the heat in those grains, tunnelling aside, half is carried below 50 cm⁻¹ and nine tenths below 254, and the lowest three branches carry 48%. Tunnelling isn't calculated again for the mean values without four-phonon scattering and with one isotope of each element, but is held at 0.26 W/(m K).", "By the fitted force constants, the lowest optical mode at Γ is 40 cm⁻¹, moving the atoms mostly along b, with 87% of its kinetic energy on Sn; and the lowest mode of the waves that double the cell, at q = (1/2, 1/2, 1/2), is 22 cm⁻¹, with 53% of its kinetic energy on Sn, 36% on In and 11% on S. Under 40 cm⁻¹ the fit can be off by tens of cm⁻¹, and can hide a weak instability. A mode can be low because its atoms are heavy, so these shares needn't show which atom is held most loosely.", "At 300 K its phonons are strongly damped. Heat then also shifts their frequencies, which is left out, and can change the value by a third or more.", "Its harmonic spectrum, by frozen waves, leaves it unsettled whether any mode is imaginary. The lowest came out at 7i cm⁻¹ at q = (1/2, 1/2, 1/2).", "The remaining notes are on the crystal's structure and ground state.", "In r²SCAN+rVV10, a gap as narrow as this crystal's is often half the real one, or less."]}, "run_times": {"this_property": ["Drawing of randomly displaced supercells: 2 s on 4 vCPUs (AMD EPYC).", "r²SCAN+rVV10 single point, 162 runs: from 6 s (36 atoms, 18 k-points) to 38 s (45 atoms, 48 k-points) on 16 vCPUs (AMD EPYC), summing to 48 min.", "phono3py and FourPhonon, phonon Boltzmann transport with three-phonon scattering and randomly sampled four-phonon processes, after a fit of force constants to given forces (9 atoms, 1,122 three-phonon q-points): 5.6 min on 16 vCPUs (AMD EPYC).", "Together these used 14 vCPU-hours."]}}